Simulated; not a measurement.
{"formula": "ZrNi5", "space_group": "F-43m", "property": "orbital make-up of the electronic states", "method": {"name": "r²SCAN, with Löwdin's projections of the states", "program": "our DFT code", "known_error": "In our tests on 61 crystals, our DFT code and VASP agreed within 0.05 eV on a centre and 1 point on a share nine times in ten, but another choice of orbitals often changes a share by 10 to 60% of itself, and typically moves a centre by 0.1 eV, or by 0.3 for an early metal's d and 0.7 for a metal's p."}, "notes": ["Our DFT code projects the states on free atoms' orbitals, made orthogonal by Löwdin's method, and our own script averages over energy, so counts and shares are approximate.", "A shell's centre is the mean energy of the middle 80% of its filled states, over all its element's atoms, and its marks are the means around their 10% and 90% points. Its count includes its share of the bonds, so a formally empty shell has one too.", "Energies are from the Fermi level, and states are counted down to −12 eV, or −17 for Zr 4d. A shell may have gaps between its marks, so its centre is a mean and needn't be a level. Weight in a distant band can pull a mark far out, and the centre too.", "Densities of states are of both spins, and are converged to about 5%, except beside narrow peaks and in dips. Those at the Fermi level are averaged over about 0.1 eV, so beside a steep edge they take in its tail.", "The rest of the states lies in shells that aren't named, such as most elements' outer s, or in no orbital, as between the atoms. Most metals' empty p shells aren't projected on, so their neighbours' counts and shares take in part of that weight.", "The remaining notes are on the crystal's structure and ground state.", "r²SCAN can give a metal moments that are too large, or that the real one lacks, and can choose the wrong order."], "values": {"filled_shells": {"Zr 4d": {"electrons_per_atom": 3.3, "centre_eV": -2.78, "lower_mark_eV": -4.9, "upper_mark_eV": -0.7}, "Ni 3d": {"electrons_per_atom": 8.8, "centre_eV": -2.05, "lower_mark_eV": -3.8, "upper_mark_eV": -0.6}}, "states_at_the_fermi_level_per_eV_per_atom": 0.68, "mean_states_per_eV_per_atom_in_ranges_from_the_fermi_level": {"−1.5 to 0 eV": 2.05, "−0.3 to 0 eV": 0.95, "0 to 0.3 eV": 0.72, "0 to 1.5 eV": 0.59}, "shares_at_the_fermi_level_percent": {"Ni 3d": 84, "Zr 4d": 7, "the rest": 9}, "states_at_the_fermi_level_per_eV_per_atom_of_its_element": {"Zr 4d": 0.31, "Ni 3d": 0.69}}, "structure": {"cell": {"a": 6.647}, "sites": [["Zr", "4a", 0, 0, 0], ["Ni", "4c", 0.25, 0.25, 0.25], ["Ni", "16e", 0.6235, 0.6235, 0.6235]], "relaxed_in": "r²SCAN", "starting_structure": "a calculated one from the Materials Project"}, "ground_state": {"method": "r²SCAN", "program": "our DFT code", "energy_above_hull_meV_per_atom": 0, "magnetic_order": "ferromagnetic"}, "notes_on_the_results": {"notes": ["Within 1.5 eV of the Fermi level the density of states, per eV and atom and averaged over about 0.1 eV, is highest (3.22) at −1.00 eV. It stays above half of that from −1.68 to −0.53 eV. Within 1.5 eV of the Fermi level it is lowest (0.52) at +0.45 eV."]}, "run_times": {"this_property": ["Our DFT code, r²SCAN single point with density of states (6 atoms, 9×9×9 k-mesh, 17×17×17 k-mesh for the density of states, spin-polarised): 52 s on 4 vCPUs (AMD EPYC)."]}}